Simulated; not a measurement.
{"formula": "Ag2InAlTe4", "space_group": "I-4", "property": "point defect", "of": {"defect": "Mg on Al's site"}, "method": {"name": "HSE06 supercell at one k-point, with the atoms held where r²SCAN+rVV10 left them after a search in PBEsol, and corrected for its size", "program": "VASP 6.6.1, with our DFT code for the band gap and the permittivities, and pydefect 0.10.1 for the correction", "known_error": "Only two deep acceptors' levels were checked, which were 0.06 and 0.13 eV deeper than measured."}, "notes": ["Charges from +1 to −1 were calculated, in a supercell of 48 atoms whose images lie 11.9 Å apart. There, at one mean-value k-point, away from Γ, VASP relaxed six defect structures with PBEsol, and then, with r²SCAN+rVV10, the best at each charge that the defect held. A relaxation stops, often at its first step in the second functional, once it is predicted to gain under 4 meV more in the first or 8 meV in the second, and that gain is counted. One that runs out of steps may have up to 50 meV left. The size correction (after Kumagai and Oba) uses a static permittivity of 10.6 to 10.9 by axis.", "Only the nearest neighbours are listed, so longer bonds may be left out.", "The remaining notes are on the crystal's structure and ground state.", "r²SCAN+rVV10 puts Cu's and Ag's filled d levels too high, so such a compound's gap is typically 0.6 to 1.1 eV too narrow, and can close.", "With spin–orbit coupling a gap in r²SCAN+rVV10 is usually too narrow, so it needn't be nearer the real one than the gap without."], "caution": "Some of these results are doubtful; see the notes after them.", "values": {"host_band_gap_eV": 1.52, "stable_charges": [0, -1], "transition_levels": [{"charges": "0/-1", "above_valence_band_eV": null, "below_conduction_band_eV": null}]}, "structure": {"cell": {"a": 6.407, "c": 12.401}, "sites": [["Ag", "2a", 0, 0, 0], ["Ag", "2c", 0, 0.5, 0.25], ["In", "2b", 0, 0, 0.5], ["Al", "2d", 0, 0.5, 0.75], ["Te", "8g", 0.2374, 0.2584, 0.8693]], "relaxed_in": "r²SCAN+rVV10", "starting_structure": "a calculated one, made by putting other elements into a structure from the Materials Project or the Crystallography Open Database and relaxing it with the learned potential PET-OMat"}, "ground_state": {"method": "r²SCAN+rVV10", "program": "our DFT code", "energy_above_hull_meV_per_atom": 0, "magnetic_order": "none"}, "notes_on_the_results": {"notes": ["VASP then ran HSE06 on two of the defect's structures and on the perfect cell, with the atoms held. Those are the states that were stable in r²SCAN or might become so, and the hybrid hasn't tested any other charge. The valence-band top is the perfect cell's highest level, moved by r²SCAN's step from its k-point to the true top, and the gap of 1.5 eV is HSE06's by our DFT code. These values leave out spin–orbit coupling, which narrows the ground state's gap by 0.18 eV.", "A carrier is widely spread in the hybrid. In so small a cell its exchange with itself and the size correction then make its level too deep, so that isn't settled. In our tests such acceptors came out 0.15 to 0.35 eV deeper than measured.", "As the Fermi level rises through the gap, the defect's charge goes from 0 to −1. (0/−1) isn't settled, and came out 0.12 eV above the valence-band top and 1.40 eV below the conduction-band bottom. No positive state was found to be stable in the gap.", "Counting from the valence-band top, the study from r²SCAN+rVV10's energies, in the same gap, has (0/−1) shallow, about 0.046 eV from the valence-band top by a hydrogen-like model.", "At a charge of −1, it has 4 Te at 2.74 Å, where Al had 4 Te at 2.63 Å. At a charge of 0, with one unpaired electron, it has 4 Te at 2.75 Å, where Al had 4 Te at 2.63 Å.", "At a charge of 0 a carrier has a wide orbital, which in so small a cell gains up to 0.09 eV too much by exchange with itself, so it may be bound that much less."]}, "run_times": {"this_property": ["Our DFT code, r²SCAN single point, 2 runs (8 atoms): 15 s (36 k-points) and 30 s (144 k-points) on 4 vCPUs (Intel Xeon).", "Our DFT code, r²SCAN single point with band energies, 3 runs (8 atoms): from 8 s (36 k-points, bands at 3 k-points) to 37 s (36 k-points, bands at 49 k-points) on 4 vCPUs, summing to 64 s.", "Our DFT code, HSE06 single point with band energies (8 atoms, 75 k-points, bands at 3 k-points): 99 s on 16 vCPUs (AMD EPYC).", "Our DFT code, r²SCAN DFPT Γ-point phonons, permittivity and Born charges with their ground state (8 atoms, 5×5×5 k-mesh, 7×7×7 k-mesh for the density and further k-points of its own for the field's response): 2.3 min on 16 vCPUs (AMD EPYC).", "pydefect, finite-size charge corrections, 6 runs: 2 to 3 s each on 4 vCPUs (AMD EPYC), summing to 13 s.", "Its runs, timed or not, include those on the perfect crystal, and the semilocal search for the defect's structures."]}}